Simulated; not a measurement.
{"formula": "ThSe2", "space_group": "Pnma", "property": "refractive index and optical absorption", "method": {"name": "r²SCAN+rVV10 by independent particles, moved to HSE06's gap, without excitons, local fields, phonons or spin–orbit coupling", "program": "dft", "known_error": "In our tests on 54 crystals with direct gaps over 1.2 eV, it missed the refractive index measured below the gap by 3% on average, while Abbe numbers were about a quarter too high, and absorption near the edge was often only half the measured."}, "notes": ["The onsets share the error of HSE06's gap. In our tests on 150 semiconductors to which it gave 1 to 4 eV, HSE06 missed the measured gap by 0.3 eV on average, and was up to about 1 eV too narrow in ionic ones.", "The remaining notes are on the crystal's structure and ground state.", "With spin–orbit coupling a gap in r²SCAN+rVV10 is usually too narrow, so it needn't be nearer the real one than the gap without."], "caution": "Some of these results are doubtful; see the notes after them.", "values": {"refractive_index_at_long_wavelengths": 3.08, "electronic_permittivity": 9.51, "refractive_index_at_589_nm": 3.51, "refractive_index_at_589_nm_by_polarisation": {"along a": 3.47, "along b": 3.55, "along c": 3.49}, "birefringence_at_long_wavelengths": 0.026, "birefringence_at_589_nm": 0.082, "abbe_number": null, "onset_of_direct_absorption_at_1_per_μm_eV": 2.13, "onset_above_band_gap_eV": 0.9, "onset_of_direct_absorption_at_10_per_μm_eV": 2.76, "direct_absorption_at_589_nm_per_μm": 0.82, "efficiency_of_an_ideal_solar_cell_0.5_μm_thick_by_direct_absorption_percent": 14.4}, "structure": {"cell": {"a": 7.599, "b": 4.428, "c": 9.077}, "sites": [["Th", "4c", 0.2518, 0.25, 0.1213], ["Se", "4c", 0.0289, 0.25, 0.8357], ["Se", "4c", 0.1405, 0.25, 0.4298]], "relaxed_in": "r²SCAN+rVV10", "starting_structure": "a measured one from the Crystallography Open Database"}, "ground_state": {"method": "r²SCAN+rVV10", "program": "dft", "energy_above_hull_meV_per_atom": 0, "magnetic_order": "none"}, "notes_on_the_results": {"notes": ["Every transition is moved up by 0.31 eV, which makes the least direct gap 1.23 eV, as in HSE06. That is also its band gap.", "The transition across r²SCAN+rVV10's least direct gap, at Γ, is forbidden or nearly so: its Kane energy 2|p|²/m is under 0.01 eV. The first transition at that point whose mean Kane energy is 1 eV or more lies 1.43 eV higher.", "Direct absorption that is under 1 per μm, but can still matter in a thick piece, begins at the least direct gap of 1.23 eV.", "Some polarisation reaches 1 per μm at 2.11 eV, and at 2.37 eV all of them do, a spread of 0.26 eV. By axis, it is first reached at 2.11 eV along a, 2.11 eV along b and 2.37 eV along c.", "Up to 8 eV, the mean ε₂, smoothed, has peaks of 13 at 4.4 eV and 13 at 5.7 eV.", "Light of 589 nm lies above the direct gap, so the index there is the real part of a complex one, which we haven't tested and which can change fast with the wavelength. The mean index rises by 0.4156 from 656 to 486 nm, for an Abbe number of 6.0, which doesn't count, since the crystal absorbs at or near those wavelengths.", "Sunlight (AM1.5G) offers 38.6 mA/cm² above the band gap of 1.23 eV, of which a film 500 nm thick on a mirror, with no reflection at its front, absorbs 17.1. With only the radiative loss of a perfect absorber with that gap, a film's efficiency would be 14.4%.", "Spin–orbit coupling, which is left out, narrows the least direct gap by 0.20 eV, and may move the onsets by as much. The absorption at 589 nm could then be much stronger.", "The remaining notes are on the crystal's structure and ground state.", "At its size, the gap in r²SCAN+rVV10 is typically 20 to 40% too narrow, by our tests, and can be under half the real one."]}, "run_times": {"this_property": ["HSE06 single point with band energies (12 atoms, 54 k-points, bands at 1 k-point): 65 s on 16 vCPUs (Intel Xeon).", "r²SCAN+rVV10 single point with independent-particle optics, 2 runs (12 atoms, 108 k-points): 36 s (1 k-point for the optics, 67 empty bands) and 12 min (104 empty bands) on 4 vCPUs (AMD EPYC).", "Together these used 70 vCPU-minutes."]}}